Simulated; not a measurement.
{"formula": "Ta2NbRu", "space_group": "P4/mmm", "property": "plasma frequency and Fermi velocity", "method": {"name": "r²SCAN", "program": "The DFT code and BoltzTraP2 26.3.1", "known_error": "In our tests on 28 metals, its plasma frequencies missed the measured ones by 13% in the median and were mostly too high, most of all in the magnets Fe and FeSn, at 1.7 and 2.6 times the measured."}, "notes": ["BoltzTraP2 interpolated the bands from 1738 irreducible k-points. The sums over the Fermi surface are at 300 K, without spin–orbit coupling. The plasma frequency is Drude's, unscreened. All electrons are taken to have one mean free path λ, which isn't calculated. Correlations that make electrons heavier are left out."], "values": {"plasma_frequency_eV": 5.45, "rms_fermi_velocity_1e5_m_per_s": 6.98, "resistivity_times_mean_free_path_1e-16_ohm_m2": 12.3, "lowest_plasma_frequency_eV": 4.51, "highest_plasma_frequency_eV": 5.87, "resistivity_times_mean_free_path_along_best_axis_1e-16_ohm_m2": 10.7, "resistivity_times_mean_free_path_along_worst_axis_1e-16_ohm_m2": 17.7}, "structure": {"cell": {"a": 3.209, "c": 6.529}, "sites": [["Ta", "2g", 0, 0, 0.2563], ["Nb", "1c", 0.5, 0.5, 0], ["Ru", "1d", 0.5, 0.5, 0.5]], "relaxed_in": "r²SCAN", "starting_structure": "a calculated one from the Open Quantum Materials Database"}, "ground_state": {"method": "r²SCAN", "program": "dft", "energy_above_hull_meV_per_atom": 16, "magnetic_order": "none"}, "notes_on_the_results": {"notes": ["The plasma frequency is 5.87 eV in the ab plane and 4.51 along c, with a root mean square of 5.45. On their own k-mesh, these sums have 0.39 states per eV and atom at the Fermi level.", "The resistivity times λ is 10.7 × 10⁻¹⁶ Ω m² in the ab plane and 17.7 along c, with a harmonic mean of 12.3.", "The remaining notes are on the crystal's structure and ground state.", "The crystal lies 16 meV per atom above another structure of this formula, one from OQMD in space group P4/mmm too but with its atoms arranged differently."]}, "run_times": {"this_property": ["r²SCAN single point with band energies, 6 runs (4 atoms, 648 k-points): from 8 s (bands at 108 k-points) to 14 s (bands at 671 k-points) on 4 vCPUs (AMD EPYC), summing to 66 s.", "r²SCAN single point with band energies (4 atoms, 648 k-points, bands at 1,738 k-points): 10 s on 16 vCPUs (AMD EPYC).", "BoltzTraP2, band interpolation and Boltzmann transport, 4 runs (4 atoms): from 7 s (4 bands, 108 irreducible k-points) to 22 s (5 bands, 1,738 irreducible k-points) on 4 vCPUs (AMD EPYC), summing to 46 s.", "Together these used 10 vCPU-minutes."]}}